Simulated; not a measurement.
{"title": "Ca dissolved in ε-TaN", "series": ["Ca in conducting nitrides, on a metal's site", "Guests in ε-TaN, on the Ta site"], "method": "Plane-wave PAW DFT in our DFT code, in a neutral periodic cell of the ideal crystal, of fixed size, at 0 K, with no zero-point energy or spin–orbit coupling. The learned potential PET-OMat-S 1.0 proposed starting structures, and gives none of the values. r²SCAN relaxed them with quicker settings: a 2×2×2 k-mesh, a smearing of 0.2 eV, coarser grids, larger cores for a host's late metals, and plane waves that fade out around 390 eV. r²SCAN's energies are single points at those structures, on a 5×4×4 mesh (interpolated from a coarser one) with that cutoff at 510 eV and a search for lower electronic and magnetic states, and are extrapolated from a smearing of 0.1 eV to none. PBEsol, RPBE and optB86b-vdW gave single points on the coarse mesh, with spin only where r²SCAN has moments and with those structures stretched to each one's own lattice, and take r²SCAN's correction for the mesh. Tantalum has 13 valence electrons.", "definitions": "A solution energy is that of putting one guest atom in the crystal, and is positive where that costs energy. The guest comes from face-centred cubic Ca. A removed host atom goes to a reservoir at either of two limits. Each is where the host meets that pure element (body-centred cubic Ta; N₂ gas) or, if that comes first, where the other element's vacancies cost nothing. Each method has its own limits, which are named as in r²SCAN. These are outer bounds, which ignore antisites, the host's other compounds and any that the guest would form. A relaxation volume is by how much the defect would swell the crystal at a fixed shape (which the bulk modulus also assumes), from the cell's pressure. The strain energy is roughly what that swelling would take off the solution energy, and hasn't been taken off. A route's highest saddle includes the making of any vacancy, and so is its activation energy in equilibrium, along its easiest direction. Routes and sites that aren't listed aren't compared, and may be lower.", "known_errors": "These solution energies haven't been checked against measurements. In compounds, activation energies were on average 51% off the measured ones, and 9 of 10 were too high. That misses our mark for the values. In tests, a final mesh 1.6 times as dense moved 9 solution energies by 0.03 eV on average (0.9% of their size, and 0.06 eV at most). Cells of twice the size moved 15 solution energies by 0.05 eV on average (1.4% of their size, and 0.19 eV at most). VASP in our DFT code's place moved 9 solution energies by 0.01 eV on average (0.3% of their size, and 0.03 eV at most).", "doubts": ["Some of these results are doubtful; see the notes after them."], "host": {"name": "ε-TaN", "structure": "the hexagonal ε phase", "space_group": "P-62m (189)", "r²SCAN lattice constants, Å": [5.201, 5.201, 2.909], "r²SCAN bulk modulus, GPa": 324, "supercell": "270 sites, at least 14.55 Å from their images", "formation energy, eV per atom": {"r²SCAN": -1.35, "PBEsol": -1.34, "RPBE": -0.98, "optB86b-vdW": -1.34}, "r²SCAN mean Bader charges, e": {"Ta": 1.72, "N": -1.72}, "r²SCAN chemical potentials, in eV from the pure elements'": {"Ta-rich": {"Ta": 0.0, "N": -2.7}, "N-rich": {"Ta": -2.7, "N": 0.0}}}, "sites": {"on the Ta site": {"solution energy, eV": {"against pure Ta": {"r²SCAN": 0.52, "PBEsol": 0.58, "RPBE": 0.56, "optB86b-vdW": 0.36}, "Ta-rich": {"r²SCAN": 0.52, "PBEsol": 0.58, "RPBE": 0.56, "optB86b-vdW": 0.36}, "N-rich": {"r²SCAN": -2.18, "PBEsol": -2.11, "RPBE": -1.4, "optB86b-vdW": -2.32}}, "agreement": "r²SCAN, PBEsol, RPBE and optB86b-vdW put its value against pure Ta from 0.36 to 0.58 eV, a spread of 42% of r²SCAN's value.", "in r²SCAN": {"guest's nearest atoms' distances, Å": {"N": [2.27, 2.27, 2.27, 2.27, 2.27, 2.27], "Ta": [2.9, 2.91]}, "guest's Bader charge, e": 1.29, "guest's Bader volume, Å³": 9.5, "guest's moment, μB": 0.0, "relaxation volume, Å³": 4.6, "those distances in the perfect crystal, Å": {"N": [2.16, 2.16, 2.16, 2.16, 2.16, 2.16]}, "guest's distance from the site, Å": 0.0, "largest move of a host atom, Å": 0.11, "strain energy of the fixed cell, eV": 0.01, "atoms around the guest (x y z from it, Å)": "N -0.57 -1.57 -1.54; N -0.57 -1.57 1.54; N -1.07 1.28 -1.54; N 1.65 0.29 -1.54; N 1.64 0.29 1.54; N -1.07 1.28 1.54; Ta 0.00 0.00 -2.90; Ta 0.00 0.00 2.91; Ta 0.00 -3.00 0.00; Ta -2.60 1.51 0.00; Ta 2.60 1.50 0.00; Ta 2.60 -1.49 -1.46; Ta 2.60 -1.49 1.46; Ta -0.01 3.00 -1.46; Ta -0.01 3.00 1.46; Ta -2.60 -1.51 -1.46; Ta -2.60 -1.51 1.46", "each Wyckoff site's energy over the lowest, with the quicker settings, eV": [["1a", 0.78], ["2d", 0.0]]}}}, "compared": {"Ta-rich": {"each route's highest saddle over the guest on its lowest site, eV": {"by Ta vacancies": {"r²SCAN": 7.02, "PBEsol": 7.26, "RPBE": 6.1, "optB86b-vdW": 7.0}}}, "N-rich": {"each route's highest saddle over the guest on its lowest site, eV": {"by Ta vacancies": {"r²SCAN": 4.32, "PBEsol": 4.57, "RPBE": 4.13, "optB86b-vdW": 4.32}}}}, "notes_on_the_results": {"doubts": ["The route by Ta vacancies has doubts, which its own record lists."]}, "run_times": ["r²SCAN relaxation of the perfect supercell, in our DFT code (270 atoms): 568 s on 16 vCPUs (AMD EPYC).", "r²SCAN single points at the full cutoff, on the fine mesh with a search for lower electronic states, and on the coarse mesh, in our DFT code (270 atoms): 63 s on one H200.", "single points in PBEsol, RPBE, optB86b-vdW, in our DFT code (270 atoms): 1,193 s on 8 vCPUs (AMD EPYC).", "relaxations of a reference crystal or molecule in each functional, in our DFT code, 8 runs (1 to 6 atoms): 5 to 84 s each on 8 vCPUs (AMD EPYC, Intel Xeon).", "a search for single sites' forms with the learned potential PET-OMat-S 1.0, which only proposes structures (270 atoms): 309 s on 4 vCPUs (AMD EPYC).", "r²SCAN relaxations of one site, in our DFT code (270 atoms): 1,521 s on 8 vCPUs (AMD EPYC 9755).", "r²SCAN single points at the full cutoff, on the fine mesh with a search for lower electronic states, and on the coarse mesh, in our DFT code (270 atoms): 83 s on one H100.", "single points in PBEsol, RPBE, optB86b-vdW, in our DFT code (270 atoms): 21 s on one H100."]}